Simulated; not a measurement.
{"formula": "Cs2NaEuCl6", "space_group": "Fm-3m", "property": "refractive index and optical absorption", "method": {"name": "r²SCAN+rVV10 by independent particles, moved to HSE06's gap, without excitons, local fields, phonons or spin–orbit coupling", "program": "dft", "known_error": "We have no test on magnets, and in our tests on 54 other crystals with direct gaps over 1.2 eV, it missed the refractive index measured below the gap by 3% on average."}, "notes": ["Spin–orbit coupling, which is left out, splits a partly filled f shell, and may change the gap and this spectrum markedly.", "The onsets share the error of HSE06's gap. We have no test on trivalent europium, whose empty 4f level may set the gap, and in our tests on three chalcogenides of divalent europium, whose gaps start from 4f levels, HSE06 was 1 to 1.5 eV narrower than the measured gap.", "The remaining notes are on the crystal's structure and ground state.", "r²SCAN puts Eu's filled 4f levels too high, which narrows the gap of a compound of divalent Eu or closes it, and its volume can be 5% too small. It also binds trivalent Eu too weakly, by about 0.6 eV for each Eu atom beyond its usual error, in our test against measurement.", "Beside the open 4f shell of trivalent Ce, Eu or Yb, the gap in r²SCAN+rVV10 usually opens at the 4f levels, and was 4 to 8 times too narrow in our tests on five oxides.", "r²SCAN+rVV10 can choose the wrong magnetic order, or give one to a crystal that really has none."], "caution": "Some of these results are doubtful; see the notes after them.", "structure": {"cell": {"a": 10.723}, "sites": [["Cs", "8c", 0.25, 0.25, 0.25], ["Na", "4a", 0, 0, 0], ["Eu", "4b", 0.5, 0.5, 0.5], ["Cl", "24e", 0.2514, 0, 0]], "relaxed_in": "r²SCAN+rVV10", "starting_structure": "a calculated one from the Alexandria database"}, "values": {"refractive_index_at_long_wavelengths": 1.67, "electronic_permittivity": 2.78, "refractive_index_at_589_nm": 1.72, "abbe_number": null, "onset_of_direct_absorption_at_1_per_μm_eV": 2.62, "onset_above_band_gap_eV": 0.09, "onset_of_direct_absorption_at_10_per_μm_eV": 7.75, "direct_absorption_at_589_nm_per_μm": 0, "efficiency_of_an_ideal_solar_cell_0.5_μm_thick_by_direct_absorption_percent": 9.7}, "ground_state": {"method": "r²SCAN+rVV10", "program": "dft", "energy_above_hull_meV_per_atom": 0, "magnetic_order": "ferromagnetic", "kind_of_order_is_decided_in_this_method": false}, "notes_on_the_results": {"notes": ["Every transition is moved up by 2.09 eV, which makes the least direct gap 2.60 eV, as in HSE06. The band gap in HSE06 is 2.53 eV, and without phonons nothing is absorbed between the two.", "The transition across r²SCAN+rVV10's least direct gap, at L, is forbidden or nearly so: its Kane energy 2|p|²/m is under 0.01 eV. No transition at that point up to 3.0 eV higher has a mean Kane energy of 1 eV.", "The polarisations' onsets lie close together: their spread, from where one reaches 1 per μm to where all do, is 0.05 eV.", "Up to 10 eV, the mean ε₂, smoothed by 0.1 eV, has peaks of 0.75 at 2.8 eV, 0.42 at 3.6 eV, 0.44 at 4.5 eV and 2.7 at 9.1 eV.", "The mean index rises by 0.1093 from 656 to 486 nm, for an Abbe number of 6.6, which doesn't count, since the crystal absorbs at or near those wavelengths.", "Sunlight (AM1.5G) offers 5.8 mA/cm² above the band gap of 2.53 eV, of which a film 500 nm thick on a mirror, with no reflection at its front, absorbs 4.7 by direct transitions. With only the radiative loss of a perfect absorber with that gap, a film's efficiency would be 9.7%. That is as uncertain as the absorption near the edge.", "The shift exceeds the gap that it corrects, so the strength of the absorption near the edge is uncertain. Where that absorption is strong, the index is uncertain too, even at long wavelengths. In a magnet one shift for all transitions is crude, and those within an ion's own shell, which colour many such crystals, are missing. Its magnetic order, with its orbitals, has less symmetry than the given structure, and so adds to any difference between polarisations. Domains, or warmth, would average that part out. r²SCAN+rVV10 misplaces the f levels of Eu, so the transitions from or to them are unreliable.", "The order of its spins splits polarisations that the given structure makes alike, so the spread of the onsets is unsure, and the birefringence may owe something to that order.", "The remaining notes are on the crystal's structure and ground state.", "Its Eu has a moment of about 6 μB, which marks it as trivalent, or nearly so. The real trivalent ion has no moment in its ground state, since its orbital moment, which is left out here, cancels its spin. r²SCAN+rVV10 also puts its one empty majority-spin 4f level at or just above the Fermi level, which closes any real gap or makes it far too narrow.", "The magnetic order is undecided, since the lowest states are too close to rank with confidence. The spins lie 7.5 Å or more apart and hardly couple, so they would be paramagnetic at all but the lowest temperatures.", "A distortion to a lower symmetry strains the crystal by up to 0.9% and shifts atoms by up to 0.01 Å, which is averaged out in the structure that is given."]}, "run_times": {"this_property": ["HSE06 single point with band energies (10 atoms, 3×3×3 k-mesh, bands at 3 k-points, spin-polarised): 22 s on 16 vCPUs (Intel Xeon).", "r²SCAN+rVV10 single point with independent-particle optics (10 atoms, 5×5×5 k-mesh, 113 bands, k·p interpolation between the k-points, spin-polarised): 43 s on 4 vCPUs (AMD EPYC).", "r²SCAN+rVV10 single point with independent-particle optics (10 atoms, 5×5×5 k-mesh, 1 k-point for the optics, 29 empty bands, spin-polarised): 40 s on 4 vCPUs (AMD EPYC).", "Together these used 11 vCPU-minutes."]}}